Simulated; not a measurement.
{"formula": "Sc2TeSe", "space_group": "R3m", "property": "band gap", "method": {"name": "HSE06, without phonons or spin–orbit coupling, but for the values that name the coupling", "program": "dft", "known_error": "In our tests HSE06 closed several narrow gaps, of up to 0.3 eV, and an optical one of 0.75 eV. A zero can also be false where the real crystal has a lower symmetry."}, "notes": ["The calculation keeps the crystal's symmetry, so it could miss a gap that needs orbitals or charges to order, or atoms to pair."], "caution": "The crystal's structure or ground state is in some doubt; see the notes after the results.", "values": {"band_gap_eV": 0.0, "band_gap_with_spin_orbit_eV": 0.0}, "structure": {"cell": {"a": 3.899, "c": 20.664}, "sites": [["Sc", "3a", 0, 0, 0], ["Sc", "3a", 0, 0, 0.1879], ["Te", "3a", 0, 0, 0.4258], ["Se", "3a", 0, 0, 0.5966]], "relaxed_in": "r²SCAN", "starting_structure": "a calculated one from the Alexandria database"}, "ground_state": {"method": "r²SCAN", "program": "dft", "energy_above_hull_meV_per_atom": 43, "band_gap_eV": 0.0, "band_gap_with_spin_orbit_eV": 0.0, "magnetic_order": "none"}, "notes_on_the_results": {"notes": ["The valence and conduction bands overlap, by at least 0.26 eV.", "When HSE06 is made self-consistent with spin–orbit coupling, any gap is still under 0.05 eV.", "The remaining notes are on the crystal's structure and ground state.", "The crystal lies 43 meV per atom above another structure of this formula, one built by analogy with a form of Sc₂CTe, in space group P6_3/mmc.", "The ground state's bands, in r²SCAN, touch or overlap only slightly, and that functional can close a real gap."]}, "run_times": {"this_property": ["HSE06 single point with band energies (4 atoms, 196 k-points, bands at 7 k-points): 73 s on 16 vCPUs (AMD EPYC).", "HSE06+SOC single point with band energies (4 atoms, 196 k-points, bands at 3 k-points): 2.4 min on 16 vCPUs (AMD EPYC).", "Together these used 57 vCPU-minutes."]}}